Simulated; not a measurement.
{"formula": "Cs2PtP2", "space_group": "Cmcm", "property": "electric field gradients and quadrupole couplings", "method": {"name": "r²SCAN+rVV10", "program": "dft", "known_error": "In our tests on 74 crystals, 83 quadrupole couplings of various elements lay typically 10% from the measured ones, and within 25% four times in five, though small ones can be far off."}, "notes": ["The gradients are for atoms at rest. Vzz is the tensor's principal value of largest size. A coupling is the size of eQVzz/h, for the isotope's tabulated quadrupole moment Q (Stone, IAEA, INDC(NDS)-0833, 2021). A site's number counts its element's sites in the structure's order.", "Spin–orbit coupling is left out, which can move the gradients at and beside Pt. In our tests it moved some heavy elements' by next to nothing, and Bi's in Bi₂Se₃ by over half."], "caution": "Some of these results are doubtful; see the notes after them.", "structure": {"cell": {"a": 6.756, "b": 14.771, "c": 6.249}, "sites": [["Cs", "4c", 0, 0.2119, 0.25], ["Cs", "4c", 0, 0.5839, 0.25], ["Pt", "4a", 0, 0, 0], ["P", "8g", 0.1614, 0.9012, 0.25]], "relaxed_in": "r²SCAN+rVV10", "starting_structure": "a calculated one, made by putting other elements into a structure from the Materials Project or the Crystallography Open Database and relaxing it with the learned potential PET-OMat"}, "values": {"sites": {"Cs1": {"Vzz_1e21_V_per_m2": -10.5, "asymmetry": 0.56, "Vzz_axis": "along b", "isotope": "133Cs", "quadrupole_coupling_size_MHz": 0.869, "highest_NQR_line_MHz": 0.18}, "Cs2": {"Vzz_1e21_V_per_m2": -8.71, "asymmetry": 0.97, "isotope": "133Cs", "quadrupole_coupling_size_MHz": 0.722, "highest_NQR_line_MHz": 0.139}, "Pt": {"Vzz_1e21_V_per_m2": null}, "P": {"Vzz_1e21_V_per_m2": 4.32, "asymmetry": 0.53}}}, "ground_state": {"method": "r²SCAN+rVV10", "program": "dft", "energy_above_hull_meV_per_atom": 0, "magnetic_order": "none"}, "notes_on_the_results": {"notes": ["In 10²¹ V/m², Vzz comes out as +22.3 (asymmetry 0.09) at Pt. That isn't given as a value, since it's what is left of large parts that cancel, on which our codes have disagreed.", "Where the asymmetry is near 1, Vzz's sign and axis say little.", "The remaining notes are on the crystal's structure and ground state.", "At its size, the gap in r²SCAN+rVV10 is typically 20 to 40% too narrow, by our tests, and can be under half the real one."]}, "run_times": {"this_property": ["r²SCAN+rVV10 single point with electric field gradients (10 atoms, 128 k-points): 27 s on 4 vCPUs (Intel Xeon)."]}}